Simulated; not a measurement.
{"formula": "BeP2", "space_group": "P2_1/c", "property": "large polarons", "method": {"name": "r²SCAN, by Fröhlich's model and Feynman's solution of it, from the band masses, the Born charges and the vibrations at Γ", "program": "dft", "known_error": "In our tests on six simple semiconductors and halides, the electrons' coupling lay within 20% of the value that follows from measurements in five (listed by Devreese, arXiv:cond-mat/0004497) and was half of it in CuCl (whose measured phonon we took from memory), and holes, edges of d or f bands and compounds of Pb, Bi or Po weren't tested."}, "notes": ["Masses are in electron masses, at the polar phonons' energy from each band edge, and α is the Fröhlich coupling. The model leaves out short-range forces, which can trap a carrier whatever its α.", "Here k is in the reciprocal vectors of the cell that is given.", "The remaining notes are on the crystal's structure and ground state.", "The gap in r²SCAN is typically 20 to 30% too narrow, by our tests."], "caution": "Some of these results are doubtful; see the notes after them.", "structure": {"cell": {"a": 8.202, "b": 6.884, "c": 7.078, "beta": 102.45}, "sites": [["Be", "4e", 0.0906, 0.2495, 0.3974], ["Be", "4e", 0.3876, 0.5944, 0.2224], ["P", "4e", 0.057, 0.7464, 0.8894], ["P", "4e", 0.2367, 0.5129, 0.4303], ["P", "4e", 0.24, 0.5105, 0.9386], ["P", "4e", 0.3889, 0.5808, 0.7213]], "relaxed_in": "r²SCAN", "starting_structure": "a guess, made by putting other elements into another crystal's structure, and relaxing or resizing it with learned potentials"}, "values": {"electron_frohlich_coupling": null, "electron_polaron_binding_meV": null, "electron_polaron_mass_m_e": null, "hole_frohlich_coupling": null, "hole_polaron_binding_meV": null, "hole_polaron_mass_m_e": null, "mean_longitudinal_polar_phonon_meV": 68}, "ground_state": {"method": "r²SCAN", "program": "dft", "energy_above_hull_meV_per_atom": 0, "magnetic_order": "none"}, "notes_on_the_results": {"notes": ["ε∞ is 8.52 and ε₀ is 8.82, and 1/ε∞ − 1/ε₀, as a mean over directions, is 0.00405. The longitudinal polar modes that screen most lie between 44 and 82 meV.", "Electrons, at Γ: the conductivity mass is 0.47, and α uses ⟨√m⟩² = 0.50. Summed over the polar modes, α is 0.04, and with a mean phonon of 68 meV the length √(ħ/2mω) is 10.5 Å. The polaron is bound by 2.9 meV, and its mass is 0.47. None of these numbers for the electrons counts as a value, since in r²SCAN another valley at a point near k = (0.5, 0.03, 0), or a flat stretch of the band, lies within 0.05 eV of their edge, and the model leaves that out.", "Holes, at a point near k = (0, 0.33, 0): the conductivity mass is 0.42, and α uses ⟨√m⟩² = 0.60. Summed over the polar modes, α is 0.05, and with a mean phonon of 69 meV the length √(ħ/2mω) is 9.6 Å. The polaron is bound by 3.2 meV, and its mass is 0.43. With the band's anisotropy, the coupling is taken to add to the polaron's mass as α = 0.06 would in a round band. By direction and band, the masses run from about 0.21 to 5.1 or more, so one mass stands for them only roughly. None of these numbers for the holes counts as a value, since in r²SCAN another valley at a point near k = (0, 0.03, 0), or a flat stretch of the band, lies within 0.05 eV of their edge, and the model leaves that out.", "With so narrow a calculated gap, ε∞ and a light band's mass can be far off, and the polarons' values with them."]}, "run_times": {"this_property": ["r²SCAN DFPT Γ-point phonons, permittivity and Born charges with their ground state (24 atoms, 60 k-points, 280-point k-mesh for the density and further k-points of its own for the field's response): 3.1 min on 16 vCPUs (AMD EPYC).", "r²SCAN single point with band energies, 4 runs (24 atoms, 24 k-points): from 6 s (bands at 23 k-points) to 18 s (bands at 197 k-points) on 16 vCPUs (AMD EPYC), summing to 46 s.", "r²SCAN single point with band energies, 3 runs (24 atoms, 24 k-points): from 9 s (bands at 8 k-points) to 11 s (bands at 5 k-points) on 4 vCPUs (AMD EPYC), summing to 31 s.", "Together these used 63 vCPU-minutes."]}}